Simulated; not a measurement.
{"material": "amorphous SrTiO₃", "defect": "interstitial H", "method": "These results are calculated by density functional theory, in the hybrid HSE06 unless a key names another functional. The film is modelled by 6 periodic cells, with no surface, which were chosen from 8 for a low energy and a wide gap. First the learned potential PET-MAD-S 1.6 quenched them from the melt at about 60 K/ps, with springs to keep hot anions from pairing. r²SCAN then aged each by keeping whichever of over 100 local disturbances lowered it, and r²SCAN+rVV10 relaxed it to zero stress. Plain r²SCAN then relaxed its atoms once more. Each site is a random hollow of a cell. The film only relaxes about the defect, and isn't melted or annealed with it, so an impurity that was there during growth may be bonded otherwise. The search can move the defect by a bond or more, and to another place at each charge. Our plane-wave PAW DFT code relaxed each charge at fixed volume and spin, first in r²SCAN (500 eV) from distorted starts and from the neighbouring charges' structures, and then in HSE06 (450 eV) from the best of those, at Γ. Spin–orbit coupling and zero-point motion are left out. Charged cells have Kumagai and Oba's correction, and vertical levels that of Gake et al., both in our own code, with the film's dielectric constants from perturbation theory in r²SCAN, at Γ in one to three of its cells. A carrier that is trapped away from the defect gets a point charge of its own, even in a neutral cell. Where such a neutral has one pair and no spin, the defect's point charge is shifted by the dipole of the ions' moves. With a distant carrier the correction is rough, and can be off by more than the error stated below.", "known_error": "In our tests, mostly on vacancies, H and main-group guests in oxides and nitrides, a site's thermodynamic level in HSE06 moved by 0.05 eV in VASP at the same structures (root mean square), by 0.2 in a cell four times as large, and by 0.2 with 60% more starts, which moved a mean of six sites by 0.1. Most hardly moved, and a few by 1 eV or more. Those starts moved HSE06's vertical levels by 0.4 eV, and formation energies in both HSE06 and r²SCAN by 0.2, apart from two sites in Si₃N₄. Where we compared them, HSE06's gaps of such cells lay from about 1.5 eV under measured ones (SiO₂ and AlN) to about 1 over (Nb₂O₅), so whether a level near an edge is in a real film's gap isn't settled.", "check_against_measurements": "In HSE06, eleven vertical levels in amorphous oxides were 0.9 eV from measured absorption, photoemission and detrapping energies (root mean square), which misses our bar of 0.6, though an absorption also has the attraction that these leave out. The error in a change was 1.2 eV, against 2.1 for predicting none. HSE06's thermodynamic levels in two silicate glasses failed against redox potentials in melts: under 80% of pairs were in order, and changes were worse than predicting none. A melt compensates each charge and these cells don't, and the errors follow the defect's charge, by about 1 eV for each unit.", "definitions": "A level is the Fermi level at which two relaxed charges are equal in energy, whatever barrier lies between them. A vertical level keeps the atoms of its first charge, and has no attraction between electron and hole. Each method's edges are its own highest filled and lowest empty levels of the same cell with nothing added. They can be tail states, and they and the film's own traps can lie on the miscoordinated atoms that a fast quench leaves. U is the level at which a charge gains an electron less that at which it loses one. It is given only at sites where every carrier is on or beside the defect, so its mean needn't be the difference of the mean levels. A carrier counts as spread if under about half of it lies in a sphere of 15 atoms' volume. So small a cell can't hold a shallow, hydrogen-like state. A state with no unpaired electron is spin-restricted. Each method has its own state of each charge, which is the lowest that it found before any correction, except that one with a spread carrier has to be 0.7 eV lower to count, and one with a carrier trapped elsewhere 0.5 eV. Charges that weren't tried can be lower, as the film itself can trap further carriers. A bond is any contact within 0.45 Å of the covalent radii's sum that no third atom bridges at over 80°. But two cations, or two anions, that have two N or O neighbours in common count as bonded only if they share a filled orbital near the gap. Formation energies have the Fermi level at the method's own valence edge, and exchange atoms with H₂ molecules. They leave out what the glass itself gained, where undoing the defect shows a gain. An atom's spin or share is that in its Voronoi cell. Where a state lists contacts between the film's cations, two that have an N or O neighbour in common appear only if they share a filled orbital near the gap. A real bond can be missing from that list.", "charges_tried": ["+1", "0", "−1"], "site": "4 of 6", "place_angstrom": [9.18, 4.96, 2.79], "the_host_cells_atoms_by_number_of_bonds_in_r2scan": {"O": {"2": 1, "3": 5, "4": 33, "5": 22, "6": 2}, "Sr": {"6": 5, "7": 6, "8": 7, "9": 2, "11": 1}, "Ti": {"5": 8, "6": 13}}, "structure_before_relaxing_made_from_the_r2scan_host": {"lattice_angstrom": [[11.623, 0.086, 0.203], [0.08, 11.155, -0.234], [0.199, -0.234, 11.164]], "positions_angstrom": {"O1": [11.11, 8.14, 3.81], "O2": [3.4, 0.65, 3.55], "O3": [3.21, 3.46, 8.65], "O4": [3.97, 2.57, 1.75], "O5": [3.68, 6.94, 3.27], "O6": [11.49, 10.85, 5.06], "O7": [1.55, 6.43, 5.13], "O8": [6.95, 2.61, 6.33], "O9": [7.47, 6.14, 0.04], "O10": [7.49, 2.05, 10.64], "O11": [10.13, 10.28, 2.56], "O12": [7.24, 10.14, 2.81], "O13": [3.81, 10.5, 0.5], "O14": [6.5, 9.75, 10.36], "O15": [1.1, 6.54, 2.18], "O16": [7.29, 4.49, 8.95], "O17": [10.37, 5.46, 4.07], "O18": [10.84, 2.61, 5.48], "O19": [9.62, 5.87, 9.47], "O20": [6.92, 5.01, 4.86], "O21": [10.44, 7.16, 7.26], "O22": [8.85, 0.82, 4.83], "O23": [1.67, 3.46, 6.58], "O24": [8.97, 4.5, 6.59], "O25": [1.11, 10.82, 2.01], "O26": [4.11, 9.79, 8.97], "O27": [4.5, 1.27, 10.24], "O28": [3.69, 7.41, 7.59], "O29": [6.47, 0.23, 7.85], "O30": [5.44, 8.29, 1.17], "O31": [1.37, 2.44, 2.83], "O32": [5.07, 9.1, 5.41], "O33": [5.28, 3.84, 10.75], "O34": [1.53, -1.08, 10.09], "O35": [9.07, 6.86, 1.97], "O36": [2.56, 4.17, 11.43], "O37": [2.23, 0.94, 8.79], "O38": [6.06, 7.23, 9.67], "O39": [6.73, 4.07, 1.74], "O40": [2.04, 1.56, 0.28], "O41": [11.88, 12.34, 7.32], "O42": [1.95, 9.81, 7.21], "O43": [1.0, 7.49, 8.68], "O44": [10.41, 7.88, -0.2], "O45": [7.34, 1.69, 2.69], "O46": [6.11, 0.27, 5.12], "O47": [1.86, 9.1, 3.93], "O48": [3.98, 2.0, 6.27], "O49": [5.12, 4.59, 7.12], "O50": [0.36, 3.55, 9.21], "O51": [10.92, 9.75, 8.68], "O52": [8.57, 8.22, 9.12], "O53": [8.54, 11.24, 0.61], "O54": [9.89, 2.08, 2.1], "O55": [6.88, 7.75, 4.09], "O56": [3.34, 7.62, 10.31], "O57": [10.95, 5.43, 1.13], "O58": [10.36, 1.29, 10.52], "O59": [9.04, 1.12, 7.44], "O60": [7.16, 6.52, 7.28], "O61": [9.22, 3.81, 11.27], "O62": [7.91, 9.56, 5.97], "O63": [3.8, 4.24, 4.76], "Sr64": [2.61, 4.55, 2.73], "Sr65": [7.93, 8.8, 0.78], "Sr66": [4.36, 5.59, 9.25], "Sr67": [5.87, 0.79, 0.88], "Sr68": [6.24, 6.29, 2.4], "Sr69": [6.28, 8.84, 7.84], "Sr70": [0.44, 8.44, 6.09], "Sr71": [8.75, 7.08, 5.44], "Sr72": [4.78, 6.62, 5.5], "Sr73": [5.73, 2.47, 8.61], "Sr74": [0.3, 2.85, 11.68], "Sr75": [4.07, -0.26, 6.91], "Sr76": [9.58, 3.28, 8.81], "Sr77": [4.07, 9.48, 2.87], "Sr78": [11.09, 10.5, 0.31], "Sr79": [11.42, 5.0, 6.3], "Sr80": [5.34, 2.36, 4.06], "Sr81": [8.9, 3.42, 4.0], "Sr82": [13.21, 1.59, 5.3], "Sr83": [8.6, 10.82, 9.1], "Sr84": [1.09, 6.52, -0.32], "Ti85": [5.09, 8.64, 10.75], "Ti86": [7.66, 6.33, 9.13], "Ti87": [6.98, 4.16, 0.04], "Ti88": [10.41, 7.78, 8.99], "Ti89": [8.44, 0.3, 2.99], "Ti90": [7.17, 4.59, 6.58], "Ti91": [0.86, 10.81, 8.22], "Ti92": [10.32, 1.08, 6.12], "Ti93": [1.6, 2.68, 8.3], "Ti94": [11.67, 9.97, 3.46], "Ti95": [2.65, 8.35, 8.69], "Ti96": [6.72, 9.48, 4.64], "Ti97": [7.35, 0.8, 6.34], "Ti98": [3.55, 3.05, 0.04], "Ti99": [3.61, 3.7, 6.47], "Ti100": [8.92, 1.93, 0.59], "Ti101": [10.75, 6.55, 2.76], "Ti102": [1.93, 7.31, 3.64], "Ti103": [9.43, 5.97, 0.23], "Ti104": [2.33, 1.12, 2.14], "Ti105": [3.28, 11.07, 10.12], "H106": [9.18, 4.96, 2.79]}}, "gap_in_hse06_ev": 4.8, "gap_in_r2scan_ev": 3.43, "levels": [{"charges": "+1/0", "above_valence_edge_in_hse06_ev": 3.7, "below_conduction_edge_in_hse06_ev": 1.1, "above_valence_edge_in_r2scan_ev": 3.13, "notes_on_hse06": ["Here the spin changes on the atoms beside the H, and hardly on the H itself."]}, {"charges": "0/−1", "above_valence_edge_in_hse06_ev": 4.52, "below_conduction_edge_in_hse06_ev": 0.28, "above_valence_edge_in_r2scan_ev": 3.51, "notes_on_hse06": ["Here the spin changes on the atoms beside the H, and hardly on the H itself."]}], "vertical_levels": [{"from_charge": "+1", "to_charge": "0", "above_valence_edge_in_hse06_ev": 4.77, "below_conduction_edge_in_hse06_ev": 0.02}, {"from_charge": "0", "to_charge": "+1", "above_valence_edge_in_hse06_ev": 2.5, "below_conduction_edge_in_hse06_ev": 2.3}, {"from_charge": "−1", "to_charge": "0", "above_valence_edge_in_hse06_ev": 0.37, "below_conduction_edge_in_hse06_ev": 4.43}], "u_by_charge_in_hse06_ev": {"0": 0.82}, "states_in_hse06": [{"charge": "+1", "unpaired_electrons": 0, "carriers": "on or beside the defect", "lowest_of_the_charges_tried_at_fermi_levels": "below 3.70 eV", "formation_energy_in_hse06_ev": -3.72, "formation_energy_in_r2scan_ev": -2.87, "correction_included_in_hse06_ev": 0.08, "bonds_of_the_added_H": "O at 1.00, Sr at 2.65 Å", "other_minima": [{"uncorrected_energy_over_this_in_hse06_ev": 0.07, "unpaired_electrons": 0}], "unpaired_electrons_tried_in_either_method": [0], "starts": {"HSE06": 2, "r²SCAN": 19}, "largest_force_ev_per_angstrom": 0.035, "relaxed_positions_of_atoms_that_moved_over_0.15_angstrom": {"O12": [7.24, 10.5, 2.78], "O20": [6.83, 5.19, 4.89], "O32": [5.19, 8.97, 5.21], "O37": [2.11, 1.0, 8.93], "O39": [6.9, 4.15, 1.71], "O45": [7.14, 1.91, 2.79], "O48": [3.9, 1.93, 6.38], "O54": [9.67, 2.07, 2.14], "O55": [7.26, 8.01, 3.67], "Sr65": [7.89, 8.83, 1.13], "Sr72": [4.52, 6.57, 5.56], "Sr75": [4.13, -0.38, 6.8], "Sr80": [5.15, 2.24, 4.17], "Sr81": [8.89, 3.5, 4.15], "Ti89": [8.6, 0.47, 2.93], "Ti96": [6.81, 9.55, 4.53], "H106": [7.12, 2.79, 2.32]}}, {"charge": "0", "unpaired_electrons": 1, "carriers": "on or beside the defect", "lowest_of_the_charges_tried_at_fermi_levels": "above 3.70 eV and below 4.52 eV", "formation_energy_in_hse06_ev": -0.02, "formation_energy_in_r2scan_ev": 0.26, "bonds_of_the_added_H": "O at 1.00, Sr at 2.65 Å", "atoms_with_most_spin": [{"atom": "Ti89", "spin": 0.83, "from_the_added_atom_angstrom": 2.9, "bonds": "O at 1.93, O at 2.01, O at 2.09, O at 2.09, O at 2.13, O at 2.14 Å"}], "other_minima": [{"uncorrected_energy_over_this_in_hse06_ev": 0.14, "unpaired_electrons": 1}], "unpaired_electrons_tried_in_either_method": [1], "starts": {"HSE06": 2, "r²SCAN": 15}, "largest_force_ev_per_angstrom": 0.027, "relaxed_positions_of_atoms_that_moved_over_0.15_angstrom": {"O12": [7.07, 10.5, 2.76], "O20": [6.81, 5.18, 4.89], "O28": [3.74, 7.56, 7.58], "O32": [5.19, 8.97, 5.17], "O35": [9.19, 6.87, 1.86], "O37": [2.11, 1.03, 9.0], "O39": [6.9, 4.2, 1.69], "O40": [2.1, 1.54, 0.41], "O45": [7.1, 1.99, 2.81], "O48": [3.87, 1.92, 6.4], "O54": [9.7, 2.11, 2.11], "O55": [7.27, 8.01, 3.66], "O63": [3.69, 4.17, 4.85], "Sr65": [7.88, 8.85, 1.18], "Sr72": [4.51, 6.56, 5.55], "Sr75": [4.15, -0.39, 6.79], "Sr80": [5.13, 2.23, 4.19], "Ti89": [8.54, 0.48, 2.87], "Ti96": [6.81, 9.56, 4.49], "Ti98": [3.62, 3.04, 0.18], "Ti104": [2.22, 1.07, 2.22], "H106": [7.06, 2.85, 2.31]}}, {"charge": "−1", "unpaired_electrons": 0, "lowest_of_the_charges_tried_at_fermi_levels": "above 4.52 eV", "formation_energy_in_hse06_ev": 4.51, "formation_energy_in_r2scan_ev": 3.76, "correction_included_in_hse06_ev": 0.06, "bonds_of_the_added_H": "Ti at 1.80, Sr at 2.44, Sr at 2.49 Å", "other_minima": [{"uncorrected_energy_over_this_in_hse06_ev": -0.41, "unpaired_electrons": 2, "carriers": "some trapped elsewhere in the film"}], "unpaired_electrons_tried_in_either_method": [0, 2], "starts": {"HSE06": 2, "r²SCAN": 21}, "largest_force_ev_per_angstrom": 0.03, "relaxed_positions_of_atoms_that_moved_over_0.15_angstrom": {"O4": [3.84, 2.54, 1.57], "O9": [7.21, 5.95, 0.19], "O10": [7.32, 1.98, 10.72], "O17": [10.33, 5.6, 4.14], "O19": [9.44, 6.01, 9.85], "O28": [3.91, 7.48, 7.58], "O32": [5.03, 9.15, 5.26], "O33": [5.13, 3.79, 10.63], "O35": [9.2, 7.16, 1.89], "O39": [6.19, 3.96, 1.77], "O40": [1.91, 1.52, 0.2], "O43": [1.24, 7.35, 8.54], "O44": [10.69, 8.42, -0.4], "O51": [10.93, 9.78, 8.43], "O52": [8.53, 8.36, 9.17], "O58": [10.21, 1.32, 10.51], "O61": [9.04, 3.64, 11.34], "Sr64": [2.75, 4.6, 2.59], "Sr68": [6.36, 6.26, 2.49], "Sr71": [8.75, 7.09, 5.6], "Sr78": [11.17, 10.71, 0.36], "Sr84": [0.96, 6.68, -0.35], "Ti86": [7.61, 6.22, 9.28], "Ti87": [6.71, 4.05, 0.14], "Ti88": [10.3, 7.96, 9.05], "Ti98": [3.38, 3.03, -0.14], "Ti103": [9.14, 5.69, 0.62], "H106": [8.48, 5.0, 2.15]}}]}